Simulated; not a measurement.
{"formula": "CuScS2", "space_group": "P3m1", "property": "band gap under pressure", "method": {"name": "r²SCAN, from cells of slightly less and more volume with the shape and atoms relaxed, at 0 K", "program": "dft", "known_error": "In our tests of r²SCAN on nine mostly stiff crystals without moments, the gap's dE/d ln V was on average 1.0 eV from the measured one and its dE/dP 7 meV per GPa, though a soft crystal's error per GPa can be many times that."}, "notes": ["The remaining notes are on the crystal's structure and ground state.", "r²SCAN puts Cu's and Ag's filled d levels too high, so such a compound's gap is typically 0.6 to 1.1 eV too narrow, and can close."], "caution": "Some of these results are doubtful; see the notes after them.", "values": {"gap_slope_with_pressure_meV_per_GPa": -15.1, "gap_slope_with_log_volume_eV": 1.37, "least_direct_gap_slope_with_log_volume_eV": -0.25, "hydrostatic_bulk_modulus_GPa": 91.0}, "structure": {"cell": {"a": 3.734, "c": 5.998}, "sites": [["Cu", "1a", 0, 0, 0], ["Sc", "1b", "1/3", "2/3", 0.3988], ["S", "1a", 0, 0, 0.6232], ["S", "1c", "2/3", "1/3", 0.1401]], "relaxed_in": "r²SCAN", "starting_structure": "a measured one from the Crystallography Open Database"}, "ground_state": {"method": "r²SCAN", "program": "dft", "energy_above_hull_meV_per_atom": 0, "band_gap_eV": 1.08, "magnetic_order": "none"}, "notes_on_the_results": {"notes": ["With 2% less and more volume (steps of 0.02 in ln V), and the shape and atoms relaxed, the pressure changes by +1.90 and −1.74 GPa, which is a bulk modulus of 91.0 GPa. Each 1% of volume changes a by 0.33% and c by 0.34%.", "The r²SCAN gap changes by −29 meV when squeezed and by +26 meV when stretched, so dE/d ln V is 1.37 eV and dE/dP is −15.1 meV per GPa.", "The least direct gap changes by +4 meV when squeezed and by −6 meV when stretched, so its dE/d ln V is −0.25 eV and its dE/dP is 2.7 meV per GPa.", "A slope of under 1 eV in the volume is within the method's error, so even its sign is unsure."]}, "run_times": {"this_property": ["r²SCAN relaxation in a fixed cell, 5 runs (4 atoms, 700 k-points): from 9 s (1 step) to 29 s (5 steps) on 4 vCPUs (AMD EPYC), summing to 97 s.", "r²SCAN single point with band energies, 3 runs (4 atoms, 144 k-points, bands at 39 k-points): 4 s each on 4 vCPUs (AMD EPYC), summing to 12 s.", "Together these used 7.3 vCPU-minutes."]}}